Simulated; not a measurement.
{"formula": "Sc3Zn2Ga", "space_group": "P-3m1", "property": "plasma frequency and Fermi velocity", "method": {"name": "r²SCAN", "program": "The DFT code and BoltzTraP2 26.3.1", "known_error": "In our tests on 28 metals, its plasma frequencies missed the measured ones by 13% in the median and were mostly too high, most of all in the magnets Fe and FeSn, at 1.7 and 2.6 times the measured."}, "notes": ["BoltzTraP2 interpolated the bands from 231 irreducible k-points. The sums over the Fermi surface are at 300 K, without spin–orbit coupling. The plasma frequency is Drude's, unscreened. All electrons are taken to have one mean free path λ, which isn't calculated. Correlations that make electrons heavier are left out."], "values": {"plasma_frequency_eV": 3.56, "rms_fermi_velocity_1e5_m_per_s": 3.41, "resistivity_times_mean_free_path_1e-16_ohm_m2": 15.7, "lowest_plasma_frequency_eV": 3.52, "highest_plasma_frequency_eV": 3.58, "resistivity_times_mean_free_path_along_best_axis_1e-16_ohm_m2": 15.5, "resistivity_times_mean_free_path_along_worst_axis_1e-16_ohm_m2": 15.9}, "structure": {"cell": {"a": 4.709, "c": 5.783}, "sites": [["Sc", "1a", 0, 0, 0], ["Sc", "2d", "1/3", "2/3", 0.3355], ["Zn", "2d", "1/3", "2/3", 0.8474], ["Ga", "1b", 0, 0, 0.5]], "relaxed_in": "r²SCAN", "starting_structure": "a calculated one from the Alexandria database"}, "ground_state": {"method": "r²SCAN", "program": "dft", "energy_above_hull_meV_per_atom": 0, "magnetic_order": "none"}, "notes_on_the_results": {"notes": ["The plasma frequency is 3.58 eV in the ab plane and 3.52 along c, with a root mean square of 3.56. On their own k-mesh, these sums have 0.77 states per eV and atom at the Fermi level.", "The resistivity times λ is 15.5 × 10⁻¹⁶ Ω m² in the ab plane and 15.9 along c, with a harmonic mean of 15.7."]}, "run_times": {"this_property": ["r²SCAN single point with band energies, 2 runs (6 atoms, 525 k-points): 12 s (bands at 94 k-points) and 16 s (bands at 231 k-points) on 4 vCPUs (AMD EPYC).", "r²SCAN single point with band energies (6 atoms, 525 k-points, bands at 320 k-points): 9 s on 16 vCPUs (AMD EPYC).", "BoltzTraP2, band interpolation and Boltzmann transport, 2 runs (6 atoms, 5 bands): 6 s (94 irreducible k-points) and 7 s (231 irreducible k-points) on 4 vCPUs (Intel Xeon).", "Together these used 5.1 vCPU-minutes."]}}